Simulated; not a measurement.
{"formula": "La2RhSn2", "space_group": "C2/m", "property": "Bader charges", "method": {"name": "r²SCAN, with Bader's analysis of the density", "program": "our DFT code", "known_error": "In our tests on over 100 crystals, our DFT code's and VASP's mean charges of an element differed by 0.01 e in the median, and by about 0.3 e at most, in perchlorates, where our DFT code's match a calculation with all the electrons."}, "notes": ["Sites are numbered by element in the order of the structure's list, and are given only where an element's atoms differ by 0.05 e or more.", "A Bader charge is not an oxidation state: in a salt it's usually smaller, and in an alloy it also counts how the atoms share the space.", "Our own script averages the atoms' charges, and gives any maximum of the density on a bond between two like atoms of a non-metal or metalloid to those atoms.", "Electrons between the atoms, as in an electride, count as an atom's unless the density has a maximum there.", "The values leave out spin–orbit coupling."], "values": {"mean_charges_e": {"La": 1.46, "Rh": -1.19, "Sn": -0.87}, "charges_of_unlike_sites_e": {"La1": 1.51, "La2": 1.41, "Sn1": -0.71, "Sn2": -1.02}, "mean_basin_volumes_Å3": {"La": 24.7, "Rh": 25.9, "Sn": 33.2}}, "structure": {"cell": {"a": 12.022, "b": 4.274, "c": 12.526, "beta": 118.37}, "sites": [["La", "4i", 0.0727, 0, 0.3556], ["La", "4i", 0.2029, 0, 0.1174], ["Rh", "4i", 0.2764, 0, 0.7065], ["Sn", "4i", 0.3723, 0, 0.4084], ["Sn", "4i", 0.4825, 0, 0.1116]], "relaxed_in": "r²SCAN", "starting_structure": "a calculated one from the Alexandria database"}, "ground_state": {"method": "r²SCAN", "program": "our DFT code", "energy_above_hull_meV_per_atom": 46, "magnetic_order": "none"}, "run_times": {"this_property": ["Our DFT code, r²SCAN single point with Bader charges (10 atoms, 320 k-points): 22 s on 16 vCPUs (AMD EPYC)."]}}